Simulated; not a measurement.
{"material": "amorphous Nb₀.₈Pr₀.₂O₂.₃ on GaN", "family": "amorphous insulators on GaN and silicon carbide", "design": {"channel": "GaN", "host": "Nb", "guest": "Pr", "share": 0.2, "nitrogen": 0}, "what": "one cell of amorphous Nb₀.₈Pr₀.₂O₂.₃", "formula": "Nb24Pr6O69", "method": "Quenched from the melt with the learned potential PET-MAD, which also gave the vibrations, and relaxed with its cell in r²SCAN (our DFT code). The gap with vibrations is from one snapshot, so its difference from the gap at rest is noisy. A gap is at Γ. It passes over one filled level for every 20 anions, and up to as many empty ones that are spread over fewer than ten atoms. The number of empty levels that are passed over is 1 in r²SCAN, 0 in HSE06, and in dielectric-dependent PBE0 0 at rest and 0 in the snapshot. So those four gaps may not all end on the same level. With no empty level passed over in each, and the same filled ones, the gaps would be 3.41, 4.46, 5.26 and 5.03 eV. Our DFT code is version 0.2.0, and VASP is version 6.6.1, in our patched build r10. PET-MAD gives forces in two ways, as the gradient of its energy and by a quicker direct prediction, which needn't agree with it. This cell was quenched with the gradient, and the glasses in the method's own check against measurements with the direct forces. The optical permittivity is from r²SCAN in VASP.", "check_against_measurements": {"summary": "Barriers for holes were compared with 18 photoemission values from three groups, mostly of simple oxides on GaN. A change of insulator within one group's values was 0.63 eV off, against 1.03 eV for predicting no change, but among the metal oxides alone it was hardly better than predicting no change. Barriers for electrons failed the same check (1.6 eV off, no better than no change), and oxynitrides, the interface's own dipole and the other properties are unchecked.", "properties": {"barrier for holes": {"bar": "missed, with an error in a change of 0.63 eV, where 0.5 was allowed and predicting no change gives 1.03", "least_change_taken_as_resolved": "0.65 eV"}}, "failed": {"barrier for electrons": "an error in a change of 1.63 eV, against a bar of 0.50 and 1.60 for predicting no change"}}, "known_limit": "Against 12 measured cases on GaN and SiC, ten of this method's conduction edges were within about 0.8 eV, as often high as low. MgO's was about 3 eV too low, and that of an oxide of Al and Ti 1.5 eV too high. So a change in the barrier for electrons between insulators was no better than predicting none. Where our DFT code holds a lanthanide's 4f shell in the core, it uses pslibrary's PAW files with an added f projector. That projector was set by agreement with VASP, so a repeat in VASP isn't wholly independent.", "caveats": ["The learned potential treated Pr as La. DFT has Pr with its 4f shell in the core, so the edges leave out any 4f levels.", "By our own rule, a cell is partly crystallised if its cations' strongest Bragg peak is over half a perfect crystal's. Glassy ones have 0.15 to 0.4 of it, and some lie between.", "The hybrid's gaps of these glasses can miss those of real films by about 2 eV either way. Silica's is 9.9 eV against a measured 8.9 (Afanas'ev and Stesmans, 2000), and MgO's barriers on GaN are 2.3 eV for holes and 0.1 for electrons, against a measured 1.2 and 2.8 (Supardan and colleagues, 2019)."], "quench_ps": 13.8, "partly_crystallised": false, "density_g_cm3": 4.362, "optical_permittivity_zz": 3.934, "gap_ev": {"r2scan": 3.522, "hse06": 4.456, "dielectric_dependent_pbe0": 5.26, "dielectric_dependent_pbe0_with_vibrations": 5.03}, "cations": {"Nb": {"anions_around": 5.542, "median_bond_angstrom": 1.961}, "Pr": {"anions_around": 6.667, "median_bond_angstrom": 2.43}}, "largest_force_left_ev_angstrom": 0.042, "structure_from_learned_potential": {"lattice_angstrom": [[11.715, 0.0, 0.0], [0.0, 11.715, 0.0], [0.0, 0.0, 11.715]], "sites_fractional": [["Nb", 0.524, 0.3345, 0.5861], ["Nb", 0.8077, 0.4512, 0.6591], ["Nb", 0.6916, 0.786, 0.2004], ["Pr", 0.9643, 0.6937, 0.1392], ["Pr", 0.3437, 0.7345, 0.2003], ["O", 0.8981, 0.0694, 0.5807], ["O", 0.6811, 0.9547, 0.9523], ["Nb", 0.5469, 0.8507, 0.9803], ["O", 0.7641, 0.5926, 0.6904], ["O", 0.7493, 0.1215, 0.7761], ["O", 0.1186, 0.1408, 0.1755], ["O", 0.5677, 0.4515, 0.2243], ["O", 0.5415, 0.7964, 0.8309], ["Nb", 0.3344, 0.0724, 0.9214], ["O", 0.5652, 0.8888, 0.1553], ["O", 0.7174, 0.4414, 0.0502], ["O", 0.5556, 0.2766, 0.0721], ["O", 0.7224, 0.7579, 0.5539], ["O", 0.3452, 0.4465, 0.8606], ["O", 0.342, 0.2345, 0.893], ["O", 0.9692, 0.4979, 0.2557], ["O", 0.057, 0.3396, 0.5336], ["Nb", 0.3845, 0.8174, 0.5041], ["O", 0.1158, 0.1081, 0.5256], ["Nb", 0.0745, 0.4926, 0.5817], ["O", 0.8141, 0.3915, 0.8151], ["Pr", 0.394, 0.6441, 0.8416], ["Nb", 0.1785, 0.5152, 0.2887], ["O", 0.4948, 0.5225, 0.0012], ["O", 0.7552, 0.622, 0.1966], ["O", 0.3364, 0.3515, 0.0969], ["O", 0.3262, 0.1206, 0.0964], ["O", 0.7588, 0.784, 0.8004], ["O", 0.9698, 0.5516, 0.9767], ["O", 0.0726, 0.8742, 0.1437], ["Pr", 0.726, 0.2485, 0.9362], ["Nb", 0.6453, 0.7251, 0.6973], ["O", 0.1996, 0.9917, 0.9694], ["O", 0.1883, 0.7059, 0.8416], ["O", 0.1588, 0.6353, 0.1875], ["Nb", 0.1571, 0.7611, 0.7035], ["O", 0.7071, 0.9555, 0.6576], ["O", 0.9181, 0.9607, 0.8621], ["O", 0.0649, 0.6626, 0.625], ["Nb", 0.7452, 0.1178, 0.6102], ["Nb", 0.8446, 0.5473, 0.3569], ["Nb", 0.9677, 0.4258, 0.8893], ["O", 0.6486, 0.4125, 0.6405], ["Nb", 0.6252, 0.5515, 0.103], ["O", 0.3121, 0.9703, 0.547], ["O", 0.9752, 0.4703, 0.7143], ["Nb", 0.4544, 0.3612, 0.9658], ["O", 0.5906, 0.1928, 0.5826], ["O", 0.5567, 0.3239, 0.856], ["O", 0.1214, 0.3724, 0.8625], ["O", 0.2003, 0.1995, 0.7105], ["O", 0.3198, 0.0245, 0.7717], ["Pr", 0.9464, 0.3007, 0.1955], ["Nb", 0.2094, 0.0431, 0.6404], ["O", 0.9307, 0.3086, 0.988], ["O", 0.5304, 0.8285, 0.6095], ["O", 0.3474, 0.2037, 0.3087], ["O", 0.7786, 0.3823, 0.2923], ["O", 0.5338, 0.6611, 0.2363], ["O", 0.2873, 0.7818, 0.3926], ["Nb", 0.6588, 0.3007, 0.2141], ["O", 0.7695, 0.2163, 0.134], ["Nb", 0.1704, 0.991, 0.1293], ["O", 0.492, 0.408, 0.4476], ["O", 0.1506, 0.3611, 0.2418], ["O", 0.4655, 0.0014, 0.9644], ["O", 0.4638, 0.6653, 0.4644], ["O", 0.3334, 0.5381, 0.2991], ["O", 0.2055, 0.4637, 0.6656], ["O", 0.405, 0.7721, 0.0092], ["O", 0.5415, 0.6092, 0.717], ["O", 0.6349, 0.7133, 0.0377], ["O", 0.6988, 0.0397, 0.4677], ["Nb", 0.6465, 0.8902, 0.4989], ["Nb", 0.7768, 0.9457, 0.8227], ["Nb", 0.2522, 0.3396, 0.7712], ["O", 0.8928, 0.4987, 0.5099], ["O", 0.6956, 0.8359, 0.3501], ["O", 0.8213, 0.8368, 0.1408], ["O", 0.5934, 0.1953, 0.3042], ["O", 0.4927, 0.9105, 0.4146], ["O", 0.8315, 0.2708, 0.5874], ["O", 0.6774, 0.5621, 0.4073], ["Nb", 0.2646, 0.244, 0.1873], ["Nb", 0.5251, 0.5551, 0.3706], ["O", 0.9427, 0.1925, 0.3646], ["Nb", 0.9757, 0.1964, 0.5117], ["O", 0.3059, 0.7481, 0.6458], ["Pr", 0.4717, 0.0477, 0.2565], ["O", 0.2956, 0.933, 0.2088], ["O", 0.1301, 0.5479, 0.436], ["O", 0.9022, 0.6869, 0.3434], ["O", 0.3901, 0.3274, 0.6657], ["O", 0.1174, 0.9215, 0.6912]]}, "structure_after_r2scan": {"lattice_angstrom": [[11.681, -0.041, -0.116], [-0.041, 11.544, 0.013], [-0.116, 0.013, 11.799]], "sites_fractional": [["Nb", 0.5202, 0.334, 0.5884], ["Nb", 0.8077, 0.4516, 0.6595], ["Nb", 0.6926, 0.7902, 0.2054], ["Pr", 0.9622, 0.6921, 0.139], ["Pr", 0.3447, 0.731, 0.1964], ["O", 0.8977, 0.0696, 0.5884], ["O", 0.6819, 0.9583, 0.9553], ["Nb", 0.5486, 0.8529, 0.9816], ["O", 0.7664, 0.5944, 0.6925], ["O", 0.7485, 0.123, 0.7805], ["O", 0.117, 0.1423, 0.1695], ["O", 0.5699, 0.4493, 0.2227], ["O", 0.5419, 0.7995, 0.8325], ["Nb", 0.3315, 0.0702, 0.9188], ["O", 0.566, 0.8929, 0.1563], ["O", 0.7195, 0.4431, 0.0489], ["O", 0.5573, 0.2754, 0.0707], ["O", 0.7204, 0.755, 0.5561], ["O", 0.3458, 0.4492, 0.8596], ["O", 0.3404, 0.2349, 0.8925], ["O", 0.9722, 0.4984, 0.2545], ["O", 0.0535, 0.338, 0.5361], ["Nb", 0.3832, 0.816, 0.502], ["O", 0.115, 0.1066, 0.5225], ["Nb", 0.0706, 0.4944, 0.5814], ["O", 0.8147, 0.3908, 0.8165], ["Pr", 0.3933, 0.6476, 0.8423], ["Nb", 0.176, 0.5174, 0.2897], ["O", 0.4973, 0.5243, 0.9989], ["O", 0.7585, 0.6232, 0.1985], ["O", 0.3376, 0.3534, 0.0934], ["O", 0.3231, 0.1187, 0.0944], ["O", 0.7593, 0.7812, 0.8087], ["O", 0.9702, 0.5567, 0.9771], ["O", 0.0677, 0.8743, 0.1362], ["Pr", 0.7272, 0.251, 0.9387], ["Nb", 0.6453, 0.7263, 0.7004], ["O", 0.196, 0.9894, 0.9641], ["O", 0.1922, 0.7055, 0.8378], ["O", 0.1582, 0.639, 0.187], ["Nb", 0.1589, 0.7609, 0.7001], ["O", 0.7091, 0.9523, 0.6615], ["O", 0.9191, 0.9626, 0.8663], ["O", 0.0603, 0.6645, 0.6225], ["Nb", 0.7437, 0.1205, 0.6159], ["Nb", 0.8465, 0.548, 0.3564], ["Nb", 0.9676, 0.4278, 0.891], ["O", 0.6479, 0.4129, 0.64], ["Nb", 0.6267, 0.5521, 0.1039], ["O", 0.3133, 0.9698, 0.5449], ["O", 0.9755, 0.4685, 0.716], ["Nb", 0.4552, 0.3604, 0.9641], ["O", 0.5852, 0.1897, 0.5907], ["O", 0.5557, 0.3231, 0.855], ["O", 0.1206, 0.3723, 0.8614], ["O", 0.1985, 0.1986, 0.7099], ["O", 0.3214, 0.0217, 0.7703], ["Pr", 0.9493, 0.2975, 0.1966], ["Nb", 0.2109, 0.0434, 0.637], ["O", 0.934, 0.3099, 0.9912], ["O", 0.5298, 0.8301, 0.6095], ["O", 0.3471, 0.2032, 0.3064], ["O", 0.7825, 0.3816, 0.2904], ["O", 0.5349, 0.6613, 0.235], ["O", 0.2873, 0.7788, 0.389], ["Nb", 0.6622, 0.2967, 0.2124], ["O", 0.7718, 0.2125, 0.1326], ["Nb", 0.1686, 0.9905, 0.1231], ["O", 0.4929, 0.4048, 0.4469], ["O", 0.1519, 0.3622, 0.2386], ["O", 0.4644, 0.0028, 0.9664], ["O", 0.4672, 0.6642, 0.4616], ["O", 0.333, 0.5365, 0.2983], ["O", 0.2028, 0.4679, 0.6671], ["O", 0.4055, 0.7703, 0.0084], ["O", 0.5423, 0.6092, 0.718], ["O", 0.6373, 0.7162, 0.0415], ["O", 0.6983, 0.0424, 0.474], ["Nb", 0.6466, 0.8896, 0.5018], ["Nb", 0.7771, 0.9457, 0.8269], ["Nb", 0.2498, 0.3419, 0.771], ["O", 0.8915, 0.4999, 0.5112], ["O", 0.6972, 0.8382, 0.3543], ["O", 0.8216, 0.8426, 0.1476], ["O", 0.5977, 0.19, 0.3016], ["O", 0.4918, 0.9102, 0.413], ["O", 0.8277, 0.2717, 0.5865], ["O", 0.6796, 0.5603, 0.4032], ["Nb", 0.2656, 0.2453, 0.1837], ["Nb", 0.5256, 0.552, 0.3689], ["O", 0.9385, 0.1882, 0.3645], ["Nb", 0.9735, 0.1929, 0.511], ["O", 0.3064, 0.7442, 0.642], ["Pr", 0.4675, 0.0442, 0.2576], ["O", 0.2934, 0.9277, 0.2042], ["O", 0.1315, 0.5455, 0.4374], ["O", 0.9077, 0.6882, 0.3452], ["O", 0.3863, 0.331, 0.6655], ["O", 0.1176, 0.922, 0.6884]]}, "run_times": ["r²SCAN and HSE06 on the channel's crystal in our DFT code (4 atoms): 11 s on 16 vCPUs (Intel Xeon).", "melt and quench of the insulator on the channel with PET-MAD, 10 runs (276 atoms): 1,212 to 19,611 s each on 16 vCPUs (AMD EPYC).", "r²SCAN relaxation of the stack in our DFT code, 10 runs (366 atoms): 498 to 903 s each on 16 vCPUs (AMD EPYC, Intel Xeon).", "melt, quench and vibrations of the glass with PET-MAD, on its energy's gradient, 6 runs (99 atoms): 1,891 to 3,119 s each on 4 vCPUs (Intel Xeon).", "r²SCAN relaxation of the glass in our DFT code, 6 runs (99 atoms): 138 to 1,473 s each on 16 vCPUs (AMD EPYC, Intel Xeon).", "levels of the glass in our DFT code, once with HSE06 and twice with dielectric-dependent PBE0, 6 runs (99 atoms): 249 to 431 s each on 16 vCPUs (AMD EPYC, Intel Xeon)."]}